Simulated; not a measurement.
{"formula": "Pd5AgTe", "space_group": "P4/mmm", "property": "plasma frequency and Fermi velocity", "method": {"name": "r²SCAN", "program": "The DFT code and BoltzTraP2 26.3.1", "known_error": "In our tests on 28 metals, its plasma frequencies missed the measured ones by 13% in the median and were mostly too high, most of all in the magnets Fe and FeSn, at 1.7 and 2.6 times the measured."}, "notes": ["BoltzTraP2 interpolated the bands from 405 irreducible k-points. The sums over the Fermi surface are at 300 K, without spin–orbit coupling. The plasma frequency is Drude's, unscreened. All electrons are taken to have one mean free path λ, which isn't calculated. Correlations that make electrons heavier are left out."], "values": {"plasma_frequency_eV": 5.0, "rms_fermi_velocity_1e5_m_per_s": 6.65, "resistivity_times_mean_free_path_1e-16_ohm_m2": 13.9, "lowest_plasma_frequency_eV": 4.52, "highest_plasma_frequency_eV": 5.85, "resistivity_times_mean_free_path_along_best_axis_1e-16_ohm_m2": 10.1, "resistivity_times_mean_free_path_along_worst_axis_1e-16_ohm_m2": 17.1}, "structure": {"cell": {"a": 4.027, "c": 7.407}, "sites": [["Pd", "1a", 0, 0, 0], ["Pd", "4i", 0, 0.5, 0.2669], ["Ag", "1c", 0.5, 0.5, 0], ["Te", "1b", 0, 0, 0.5]], "relaxed_in": "r²SCAN", "starting_structure": "a calculated one from the Alexandria database"}, "ground_state": {"method": "r²SCAN", "program": "dft", "energy_above_hull_meV_per_atom": 3, "magnetic_order": "none"}, "notes_on_the_results": {"notes": ["The plasma frequency is 4.52 eV in the ab plane and 5.85 along c, with a root mean square of 5.00. On their own k-mesh, these sums have 0.37 states per eV and atom at the Fermi level.", "The resistivity times λ is 17.1 × 10⁻¹⁶ Ω m² in the ab plane and 10.1 along c, with a harmonic mean of 13.9."]}, "run_times": {"this_property": ["r²SCAN single point with band energies, 2 runs (7 atoms, 384 k-points): 14 s (bands at 72 k-points) and 16 s (bands at 168 k-points) on 4 vCPUs (AMD EPYC).", "r²SCAN single point with band energies, 3 runs (7 atoms, 384 k-points): from 11 s to 16 s (both of those: bands at 320 k-points) on 16 vCPUs (AMD EPYC), summing to 39 s.", "BoltzTraP2, band interpolation and Boltzmann transport, 3 runs (7 atoms, 5 bands): from 10 s (72 irreducible k-points) to 13 s (168 irreducible k-points) on 4 vCPUs (AMD EPYC), summing to 33 s.", "Together these used 15 vCPU-minutes."]}}